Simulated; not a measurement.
{"formula": "LaNi3", "space_group": "R-3m", "property": "vacancy", "of": {"defect": "La vacancy", "site": ["La", "6c", 0, 0, 0.1378], "charge": 0}, "method": {"name": "r²SCAN supercell, relaxed in a fixed cell", "program": "dft", "known_error": "In 25 pure metals the vacancy's energy was 0.3 eV from the measured one on average and up to 1.1 eV off; no alloy or metallic compound was checked, and of magnetic compounds only two oxides, whose O vacancies were 0.3 and 0.9 eV too high."}, "notes": ["It is in a ferromagnetic supercell of 48 atoms that repeats every 10.0 Å.", "In the compound the chemical potential of La is at most its element's, and wherever it is lower, the vacancy costs less by as much.", "An element's sites are numbered in the order in which the structure lists them."], "caution": "The crystal's structure or ground state is in some doubt; see the notes after the results.", "structure": {"cell": {"a": 5.013, "c": 24.851}, "sites": [["La", "3a", 0, 0, 0], ["La", "6c", 0, 0, 0.1378], ["Ni", "3b", 0, 0, 0.5], ["Ni", "6c", 0, 0, 0.3324], ["Ni", "18h", 0.1674, 0.8326, 0.2533]], "relaxed_in": "r²SCAN", "starting_structure": "a measured one from the Crystallography Open Database"}, "values": {"formation_energy_with_its_atom_put_in_its_element_eV": 1.31, "the_same_with_no_atom_moved_eV": 2.55, "element_as": "double hcp La (space group P6_3/mmc)", "change_of_net_moment_muB": 2.7}, "ground_state": {"method": "r²SCAN", "program": "dft", "energy_above_hull_meV_per_atom": 7, "magnetic_order": "ferromagnetic", "kind_of_order_is_decided_in_this_method": false}, "notes_on_the_results": {"notes": ["Of the sites that DFT relaxed, the cheapest is La2.", "Relaxing moves the nearest atoms: 12 Ni by 0.05 Å outwards on average; 4 La by 0.41 to 0.52 Å inwards.", "A learned potential (PET-OMat) gave DFT its first guess. It also pushed the atoms around this vacancy to look for other minima, and the lowest that it reached in that way led DFT to the same energy as another starting structure. From the undistorted crystal, DFT reached the same energy. A further site was relaxed only with that potential, which puts La1 higher, though it can misrank them.", "The remaining notes are on the crystal's structure and ground state.", "The magnetic order is undecided, since the lowest states are too close to rank with confidence. DFT often gives a metal weak moments that the real one lacks, so this one's may not be real."]}, "run_times": {"this_property": ["The learned potential PET-OMat, relaxations of a supercell with a vacancy (47 atoms, 2 defect positions): 30 s on 16 vCPUs (AMD EPYC).", "r²SCAN relaxation in a fixed cell, 4 runs (3×3×3 k-mesh, spin-polarised): from 57 s (47 atoms, 7 steps) to 4.0 min (47 atoms, 6 steps) on 16 vCPUs, summing to 8.0 min.", "r²SCAN single point, 3 runs (spin-polarised): from 14 s (12 atoms, 864 k-points) to 1.8 min (47 atoms, 6×6×6 k-mesh) on 16 vCPUs, summing to 3.3 min.", "r²SCAN single point (12 atoms, 108 k-points, spin-polarised): 25 s on 4 vCPUs (Intel Xeon).", "Together these used 3.2 vCPU-hours.", "Its runs, timed or not, include those on the perfect crystal, but not any shared ones behind its element's energy."]}}